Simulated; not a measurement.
{"formula": "ScAlCO", "space_group": "P6_3mc", "property": "dielectric response", "method": {"name": "r²SCAN perturbation theory, at 0 K", "program": "dft"}, "notes": ["The indices and the reflectance, at normal incidence, hold well below the gap and above the vibrations, and the polarisability is by Clausius and Mossotti's relation. A single permittivity is a mean over directions, and the single index and the reflectance follow from the mean electronic permittivity. The principal indices are listed lowest first, and the birefringence is their spread.", "Tensors have x along a and y in the plane of a and b, and a Born tensor is that of the atom at its site's listed position, with a row for each direction of the field.", "The listed frequencies are harmonic, at Γ and transverse, with each degenerate set given once. Stability away from Γ wasn't calculated.", "The static permittivity is for a cell that keeps its shape, so it leaves out any part from a piezoelectric strain.", "The remaining notes are on the crystal's structure and ground state.", "The gap in r²SCAN is typically 20 to 30% too narrow, by our tests."], "caution": "Some of these results are doubtful; see the notes after them.", "structure": {"cell": {"a": 3.245, "c": 10.177}, "sites": [["Sc", "2b", "1/3", "2/3", 0], ["Al", "2a", 0, 0, 0.2167], ["C", "2b", "1/3", "2/3", 0.6381], ["O", "2a", 0, 0, 0.3932]], "relaxed_in": "r²SCAN", "starting_structure": "a calculated one from the Materials Project"}, "values": {"static_permittivity": 19.2, "electronic_permittivity": 7.02, "ionic_permittivity": 12.1, "refractive_index": 2.65, "principal_refractive_indices": [2.377, 2.776, 2.776], "birefringence": 0.4, "reflectance_below_the_gap": 0.204, "electronic_polarisability_Å3_per_formula_unit": 7.39, "static_permittivity_tensor": [[22.1, 0, 0], [0, 22.1, 0], [0, 0, 13.3]], "electronic_permittivity_tensor": [[7.71, 0, 0], [0, 7.71, 0], [0, 0, 5.65]], "born_charges_e": [{"site": "Sc", "mean": 3.78, "tensor": [[4.07, 0, 0], [0, 4.07, 0], [0, 0, 3.19]]}, {"site": "Al", "mean": 2.52, "tensor": [[2.4, 0, 0], [0, 2.4, 0], [0, 0, 2.77]]}, {"site": "C", "mean": -3.41, "tensor": [[-3.93, 0, 0], [0, -3.93, 0], [0, 0, -2.37]]}, {"site": "O", "mean": -2.89, "tensor": [[-2.54, 0, 0], [0, -2.54, 0], [0, 0, -3.6]]}], "infrared_active_frequencies_cm-1": [238, 349, 411, 600, 614, 694], "permittivity_that_each_adds": [2.98, 3.94, 1.69, 2.66, 0.62, 0.23], "other_optical_frequencies_cm-1": [128, 222, 289, 345, 362, 600, 680, 829], "highest_polar_longitudinal_frequency_cm-1": 826}, "ground_state": {"method": "r²SCAN", "program": "dft", "energy_above_hull_meV_per_atom": 0, "magnetic_order": "none"}, "notes_on_the_results": {"notes": ["The k-mesh may be coarse for the vibrations. It wasn't refined further, since a small error in their forces would change the static permittivity by under 4%.", "Of the 12.1 that the ions add to the mean permittivity, 3.94 comes from the vibration at 349 cm⁻¹ (kinetic energy 83% O), 2.98 from that at 238 cm⁻¹ (47% Sc, 43% Al and 10% C) and 2.66 from that at 600 cm⁻¹ (77% C and 21% Al). The polar vibrations' mean frequency, weighted by what each adds and taken over inverse squares, is 340 cm⁻¹.", "The lowest optical vibration's kinetic energy is 68% Sc and 16% Al, and the highest one's 57% O and 34% Al."], "on_the_method": {"known_error": "In our tests against measurements, in r²SCAN, electronic permittivities over 5, in transition metals' compounds, were typically 16% too high (12 crystals), and static ones under 20 in those compounds were 13% off (10, mostly measured at room temperature)."}}, "run_times": {"this_property": ["r²SCAN DFPT Γ-point phonons, permittivity and Born charges with their ground state (8 atoms, 243 k-points, 576-point k-mesh for the density and further k-points of its own for the field's response): 21 s on 16 vCPUs (AMD EPYC)."]}}